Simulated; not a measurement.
{"formula": "ZnMoTeO6", "space_group": "P2_12_12", "property": "dielectric response", "method": {"name": "r²SCAN perturbation theory for the field, and r²SCAN+rVV10 finite displacements for the vibrations, at 0 K", "program": "dft", "known_error": "In our tests against measurements, in r²SCAN, electronic permittivities under 5, in transition metals' compounds, were typically 10% off (4 crystals), and static ones under 20 were 4% off (85, mostly measured at room temperature)."}, "notes": ["The indices and the reflectance, at normal incidence, hold well below the gap and above the vibrations, and the polarisability is by Clausius and Mossotti's relation. A single permittivity is a mean over directions, and the single index and the reflectance follow from the mean electronic permittivity. The principal indices are listed lowest first, and the birefringence is their spread.", "Tensors have x along a and y in the plane of a and b, and a Born tensor is that of the atom at its site's listed position, with a row for each direction of the field. An element's sites are numbered in the structure's order.", "The listed frequencies are harmonic, at Γ and transverse, with each degenerate set given once. Stability away from Γ wasn't calculated.", "The static permittivity is for a cell that keeps its shape, so it leaves out any part from a piezoelectric strain.", "The values leave out spin–orbit coupling.", "The remaining notes are on the crystal's structure and ground state.", "In a wide-gap oxide of Ti, V, Nb, Ta, Mo or W, the gap in r²SCAN+rVV10 is typically 0 to 15% below the measured edge of absorption, by our tests."], "structure": {"cell": {"a": 5.019, "b": 5.241, "c": 8.812}, "sites": [["Zn", "2a", 0, 0, 0.0237], ["Mo", "2b", 0, 0.5, 0.6892], ["Te", "2b", 0, 0.5, 0.2478], ["O", "4c", 0.1523, 0.2845, 0.5721], ["O", "4c", 0.2238, 0.6745, 0.1072], ["O", "4c", 0.2367, 0.1772, 0.2068]], "relaxed_in": "r²SCAN+rVV10", "starting_structure": "a measured one from the Crystallography Open Database"}, "values": {"static_permittivity": 15.8, "electronic_permittivity": 4.62, "ionic_permittivity": 11.2, "refractive_index": 2.15, "principal_refractive_indices": [1.972, 2.207, 2.256], "birefringence": 0.284, "reflectance_below_the_gap": 0.133, "electronic_polarisability_Å3_per_formula_unit": 15.1, "static_permittivity_tensor": [[17.6, 0, 0], [0, 22.4, 0], [0, 0, 7.43]], "electronic_permittivity_tensor": [[4.87, 0, 0], [0, 5.09, 0], [0, 0, 3.89]], "born_charges_e": [{"site": "Zn", "mean": 2.52, "tensor": [[2.5, 0.59, 0], [-0.28, 2.32, 0], [0, 0, 2.72]]}, {"site": "Mo", "mean": 5.0, "tensor": [[5.61, 0.1, 0], [1.02, 5.63, 0], [0, 0, 3.76]]}, {"site": "Te", "mean": 4.83, "tensor": [[5.18, -1.43, 0], [-0.75, 6.3, 0], [0, 0, 3.01]]}, {"site": "O1", "mean": -1.56, "tensor": [[-1.36, 1.07, 0.39], [0.96, -1.86, -0.65], [0.37, -0.58, -1.47]]}, {"site": "O2", "mean": -2.01, "tensor": [[-2.07, -0.1, 0.62], [-0.23, -2.1, 0.4], [0.47, 0.16, -1.85]]}, {"site": "O3", "mean": -2.6, "tensor": [[-3.21, 2.04, -0.73], [2.26, -3.17, 0.41], [-0.92, 0.58, -1.43]]}], "infrared_active_frequencies_cm-1": [61, 68, 88, 101, 123, 127, 131, 134, 141, 152, 168, 174, 189, 192, 231, 234, 237, 247, 255, 295, 304, 322, 328, 350, 350, 386, 397, 402, 432, 509, 612, 633, 657, 660, 683, 781, 903, 914, 968], "permittivity_that_each_adds": [0.0, 0.08, 0.0, 0.6, 0.22, 1.33, 0.0, 0.24, 0.26, 0.04, 0.03, 0.32, 0.09, 0.0, 0.14, 0.64, 1.16, 1.27, 1.74, 0.24, 0.0, 0.09, 0.11, 0.3, 0.36, 0.01, 0.0, 0.37, 0.21, 0.0, 0.05, 0.01, 0.28, 0.53, 0.26, 0.03, 0.11, 0.06, 0.03], "other_optical_frequencies_cm-1": [109, 120, 149, 168, 282, 301, 370, 375, 477, 714, 787, 975], "highest_polar_longitudinal_frequency_cm-1": 982}, "ground_state": {"method": "r²SCAN+rVV10", "program": "dft", "energy_above_hull_meV_per_atom": 13, "magnetic_order": "none"}, "notes_on_the_results": {"notes": ["Light that passes straight through the layers has indices of 2.207 and 2.256, which differ by 0.049.", "For a field straight across the layers the static permittivity is 7.43. Of the 11.2 that the ions add to the mean permittivity, 1.74 comes from the vibration at 255 cm⁻¹ (kinetic energy 66% O, 17% Te and 11% Zn), 1.33 from that at 127 cm⁻¹ (66% O and 30% Zn) and 1.27 from that at 247 cm⁻¹ (38% O, 26% Zn, 21% Te and 15% Mo). The lowest vibration that adds 0.1 or more is at 101 cm⁻¹ (45% O, 23% Te, 19% Mo and 13% Zn), and adds 0.60. The polar vibrations' mean frequency, weighted by what each adds and taken over inverse squares, is 193 cm⁻¹. That leaves out those under 101 cm⁻¹, which together add only 0.08.", "The lowest optical vibration's kinetic energy is 41% Mo, 31% Te and 22% O, and the highest one's 90% O."]}, "run_times": {"this_property": ["r²SCAN+rVV10 finite-difference Γ-point phonons with their ground state (18 atoms, 48 k-points): 71 s on 16 vCPUs (AMD EPYC).", "r²SCAN DFPT permittivity and Born charges with their ground state (18 atoms, 48 k-points, further k-points of its own for the field's response): 14 s on 16 vCPUs (AMD EPYC).", "Together these used 23 vCPU-minutes."]}}